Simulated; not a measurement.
{"formula": "BaAl4O7", "space_group": "Pnma", "property": "Bader charges", "method": {"name": "r²SCAN, with Bader's analysis of the density", "program": "our DFT code", "known_error": "In our tests on over 100 crystals, our DFT code's and VASP's mean charges of an element differed by 0.01 e in the median, and by about 0.3 e at most, in perchlorates, where our DFT code's match a calculation with all the electrons."}, "notes": ["Sites are numbered by element in the order of the structure's list, and are given only where an element's atoms differ by 0.05 e or more.", "A Bader charge is not an oxidation state: in a salt it's usually smaller, and in an alloy it also counts how the atoms share the space.", "Our own script averages the atoms' charges, and gives any maximum of the density on a bond between two like atoms of a non-metal or metalloid to those atoms.", "The remaining notes are on the crystal's structure and ground state.", "The gap in r²SCAN is typically 20 to 30% too narrow, by our tests."], "caution": "The crystal's structure or ground state is in some doubt; see the notes after the results.", "structure": {"cell": {"a": 10.265, "b": 12.895, "c": 4.898}, "sites": [["Ba", "4c", 0.1669, 0.25, 0.2266], ["Al", "8d", 0.0922, 0.6319, 0.2934], ["Al", "8d", 0.1569, 0.0016, 0.7994], ["O", "4c", 0.3384, 0.25, 0.7079], ["O", "8d", 0.0693, 0.1162, 0.8026], ["O", "8d", 0.1098, 0.6133, 0.6451], ["O", "8d", 0.19, 0.5313, 0.1449]], "relaxed_in": "r²SCAN", "starting_structure": "a calculated one from the Alexandria database"}, "values": {"mean_charges_e": {"Ba": 1.69, "Al": 2.56, "O": -1.71}, "charges_of_unlike_sites_e": {"O1": -1.69, "O2": -1.69, "O3": -1.69, "O4": -1.74}, "mean_basin_volumes_Å3": {"Ba": 26.7, "Al": 3.5, "O": 17.3}}, "ground_state": {"method": "r²SCAN", "program": "our DFT code", "energy_above_hull_meV_per_atom": 40, "magnetic_order": "none"}, "notes_on_the_results": {"notes": ["The remaining notes are on the crystal's structure and ground state.", "Another structure of this formula, one built by analogy with a form of SrAl₄O₇, in space group C2/c, lies 24 meV per atom below the crystal."]}, "run_times": {"this_property": ["Our DFT code, r²SCAN single point with Bader charges (48 atoms, 72 k-points): 24 s on 16 vCPUs (AMD EPYC)."]}}